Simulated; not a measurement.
{"formula": "CaAg2ZrF8", "space_group": "I-4", "property": "electric field gradients and quadrupole couplings", "method": {"name": "r²SCAN", "program": "dft", "known_error": "In our tests on 74 crystals, 83 quadrupole couplings of various elements lay typically 10% from the measured ones, and within 25% four times in five, though small ones can be far off."}, "notes": ["The gradients are for atoms at rest. Vzz is the tensor's principal value of largest size. A coupling is the size of eQVzz/h, for the isotope's tabulated quadrupole moment Q (Stone, IAEA, INDC(NDS)-0833, 2021). A site's number counts its element's sites in the structure's order.", "The remaining notes are on the crystal's structure and ground state.", "r²SCAN puts Cu's and Ag's filled d levels too high, so such a compound's gap is typically 1 to 2 eV too narrow, and can close."], "caution": "Some of these results are doubtful; see the notes after them.", "structure": {"cell": {"a": 5.786, "c": 10.051}, "sites": [["Ag", "2a", 0, 0, 0], ["Ag", "2c", 0, 0.5, 0.25], ["Ca", "2b", 0, 0, 0.5], ["Zr", "2d", 0, 0.5, 0.75], ["F", "8g", 0.1566, 0.3341, 0.9172], ["F", "8g", 0.1869, 0.2121, 0.679]], "relaxed_in": "r²SCAN", "starting_structure": "a calculated one, made by putting other elements into a structure from the Materials Project or the Crystallography Open Database and relaxing it with the learned potential PET-OMat"}, "values": {"sites": {"Ag1": {"Vzz_1e21_V_per_m2": 9.93, "asymmetry": 0.0}, "Ag2": {"Vzz_1e21_V_per_m2": 12.2, "asymmetry": 0.0}, "Ca": {"Vzz_1e21_V_per_m2": 0.81, "asymmetry": 0.0, "Vzz_axis": "along c", "isotope": "43Ca", "quadrupole_coupling_size_MHz": 0.794, "highest_NQR_line_MHz": 0.17}, "Zr": {"Vzz_1e21_V_per_m2": -3.82, "asymmetry": 0.0, "isotope": "91Zr", "quadrupole_coupling_size_MHz": 16.3, "highest_NQR_line_MHz": 4.88}, "F1": {"Vzz_1e21_V_per_m2": -5.08, "asymmetry": 0.97}, "F2": {"Vzz_1e21_V_per_m2": 6.01, "asymmetry": 0.57}}}, "ground_state": {"method": "r²SCAN", "program": "dft", "energy_above_hull_meV_per_atom": 36, "magnetic_order": "none"}, "notes_on_the_results": {"notes": ["Where the asymmetry is near 1, Vzz's sign and axis say little."]}, "run_times": {"this_property": ["r²SCAN single point with electric field gradients (12 atoms, 245 k-points): 25 s on 4 vCPUs (AMD EPYC)."]}}